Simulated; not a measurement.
{"step": "CH2CH* → CH2C* + H*", "face": "TaSi₂(10-12)", "about": "Part of a network of reactions for the thermal atomic layer deposition of TaSi2 on itself. The slab was cut from the crystal at rev-vdW-DF2's lattice (a = 4.800, c = 6.586 Å), and is 7.6 Å thick, with its lowest 52% of atoms held and Si outermost. In rev-vdW-DF2 it had the lowest surface energy of 24 endings of 6 low-index faces that aren't polar, each in its smallest cell, at chemical potentials midway between those of the film's equilibria with its two neighbouring solids. In rev-vdW-DF2's tests of this slab with Cl, CO and an adatom, a finer k-mesh than the energies' moved an energy of adsorption by up to 0.009 eV (0.6%), a wider cell (where the site was the same) by 0.01 eV (0.7%), and more held layers by 0.06 eV (3.8%), where the percentages are of those energies' mean size.", "method": "Plane-wave PAW DFT in our DFT code. rev-vdW-DF2 made the structures and vibrations, from starts that learned potentials proposed, and r²SCAN+rVV10, optB88-vdW and RPBE are single points on those structures. optB88-vdW is close kin to rev-vdW-DF2, so their agreement shows little, and RPBE has no dispersion, so it binds large fragments too weakly. A star marks what is adsorbed. Each fragment is alone in its cell on a clean face, where a film that grows is crowded and rough. Energies are electronic, with no zero-point energy unless they say so. The slab is Ta27Si60, with its lowest 45 atoms held, in a cell of 1.53 nm² by 22.5 Å, with a dipole correction. Its k-mesh is 2×2 shifted for structures and 3×3 shifted for energies, which are extrapolated from a Gaussian smearing of 0.2 eV. Each energy had a search for lower electronic states. rev-vdW-DF2's also tested for a magnet, and the other methods have spin only where it found one. Wavenumbers are with the slab held still, so by the reduced mass the stretch of a bond to one of its atoms is too low, by up to about half where that atom is much the lighter. Reactants and products are each at their lowest found, and apart, from runs that aren't among those timed here. Atoms count as bonded within 1.22 times the sum of their covalent radii plus 0.1 Å, and hollows of different stacking aren't told apart.", "search": "The learned potential PET-MAD began 18 scans and 40 guesses with the bonds half made, and refined the lowest, which it also tried at 24 other places. Another learned potential climbed from 32 copies of the lowest tops. DFT tried 4 of the lowest paths, and a lower one may exist. Moves between sites and conformers are taken to be faster than the step. One calculator jumped between all these structures, which is the likely cause of any warning on its trajectory's energy.", "known_errors": ["Against 15 barriers of small molecules on Ru, Rh, Ir and NiAl, derived from measurements (three are those of functionals that match molecular beams, one of them RPBE), the mean absolute error was 0.41 eV (46% of the mean size) in rev-vdW-DF2, 0.50 (55%) in r²SCAN+rVV10, 0.35 (39%) in optB88-vdW and 0.16 (18%) in RPBE. On average rev-vdW-DF2 put the 7 from the gas 0.56 eV (77%) too low, the 5 splittings on the surface 0.29 eV (31%) too low and the 3 recombinations 0.28 eV (22%) too high. In rev-vdW-DF2, 29 differences between them of over 0.2 eV (0.87 on average) were 58% off, and 86% had the right sign. So rev-vdW-DF2 missed our pass mark (0.2 eV and 25%, with differences under 50% off and 85% right in sign). RPBE met it. Trends between faces are barely tested. No measured case had a halogen, a precursor or a large ligand, or was on Mo or a silicide.", "A random 162 steps were searched again on PET-MAD alone, about three times as hard and from another seed. In rev-vdW-DF2 its top was over 0.1 eV lower (about 14% of a typical barrier) in 24, and that much higher in 11. Only 10 of the lower ones were converged saddles that lead to the products, and those were at most 0.5 eV lower.", "As a test of the program alone, VASP made r²SCAN+rVV10 single points on the same structures for 1099 steps of smaller fragments without spin. Its barriers differed from our DFT code's by a mean 0.004 eV (0.6% of their mean size), and by at most 0.03."], "outcome": "The top is a saddle that was converged on DFT's forces, with a negative curvature along its mode. DFT relaxations from its two sides gave the structures before and after it. Those could stop at 0.05 eV/Å, so either may be a shelf and no true minimum.", "top_above_the_reactants_eV": {"rev-vdW-DF2": 0.77, "r²SCAN+rVV10": 0.98, "optB88-vdW": 0.8, "RPBE": 0.94, "range": "0.21 eV, 24% of their mean size (0.21 eV without RPBE)"}, "reaction_energy_eV": {"rev-vdW-DF2": -0.13, "r²SCAN+rVV10": -0.03, "optB88-vdW": -0.13, "RPBE": 0.11, "range": "0.24 eV, of values near zero (0.10 eV without RPBE)", "signs": "differ, but only by RPBE's"}, "rates": {"about": "By transition-state theory, at kT/h over the highest in free energy of the top and the two sides, with no tunnelling, diffusion or count of equivalent paths. Where two fragments meet, a constant is per site, and is to be multiplied by both coverages. The adsorbate's atoms vibrate harmonically on a rigid slab, with imaginary modes and those under 50 cm⁻¹ raised to that, which understates the entropy of what is loosely bound.", "°C": [200, 300, 400], "forward": {"rev-vdW-DF2_zero_point_change_to_the_top_eV": -0.14, "rev-vdW-DF2_prefactor_over_the_top_at_300_°C_per_s": "7.6e+12", "log10_rate_constant_per_s": {"rev-vdW-DF2": [6.0, 7.3, 8.2], "r²SCAN+rVV10": [3.8, 5.4, 6.6], "optB88-vdW": [5.7, 7.0, 8.0], "RPBE": [4.3, 5.8, 6.9], "range": [2.2, 1.9, 1.6], "range_without_RPBE": [2.2, 1.9, 1.6]}}, "backward": {"rev-vdW-DF2_zero_point_change_to_the_top_eV": -0.03, "rev-vdW-DF2_prefactor_over_the_top_at_300_°C_per_s": "1.0e+13", "log10_rate_constant_per_s": {"rev-vdW-DF2": [3.7, 5.4, 6.5], "r²SCAN+rVV10": [2.5, 4.4, 5.7], "optB88-vdW": [3.4, 5.1, 6.3], "RPBE": [4.4, 6.0, 7.1], "range": [1.9, 1.6, 1.4], "range_without_RPBE": [1.2, 1.0, 0.8]}}}, "in_rev-vdW-DF2": {"apart": {"CH2CH*": "C to 1 Si and 1 Ta (×2)", "CH2C*": "C to 1 Si and 2 Ta; C to 1 Ta", "H*": "H to 1 Si and 1 Ta"}, "along_the_path": {"before": {"eV_against_the_top_on_the_structures_mesh": -0.32, "parting_C1–H2_Å": 1.16, "bonded": "C to 1 Si and 2 Ta; H to 1 Ta; C to 1 Ta"}, "top": {"eV_against_the_top_on_the_structures_mesh": 0.0, "parting_C1–H2_Å": 1.54, "bonded": "C to 1 Si and 2 Ta; H to 1 Ta; C to 1 Ta"}, "after": {"eV_against_the_top_on_the_structures_mesh": -0.49, "parting_C1–H2_Å": 2.43, "bonded": "C to 1 Si and 2 Ta; H to 1 Si and 1 Ta; C to 1 Ta"}}, "at_the_top": {"bonds_to_the_slab_Å": {"C1–Si(s)": [1.84], "C1–Ta(s)": [2.24, 2.35], "H2–Ta(s)": [1.84], "C3–Ta(s)": [2.47]}, "own_bonds_Å": {"C1–C3": 1.41, "C3–H4": 1.1, "C3–H5": 1.09}, "bader_charge_e": -1.49, "bader_charges_e": {"C1": -1.24, "H2": -0.13, "C3": -0.2, "H4": 0.02, "H5": 0.05}, "work_function_eV": {"clean": 4.94, "with_it": 4.69}, "d_band_centre_of_the_bonded_atoms_when_clean_eV": 0.62, "largest_move_of_a_slab_atom_Å": 0.21, "wavenumbers_cm-1": "1004i 195 259 368 439 509 646 707 853 1026 1249 1422 1710 2960 3084", "structure_Å": "C1 0.00 0.00 0.67; H2 -0.51 -1.45 0.80; C3 -1.14 0.57 1.28; H4 -1.93 -0.10 1.64; H5 -1.09 1.52 1.81; Ta(s) -0.95 1.22 -1.10; Ta(s) 0.43 -1.66 -0.78; Si(s) 1.54 0.85 0.13"}}, "run_times": ["a search for a fragment's poses with the learned potential PET-MAD (92 atoms): 189 s on 16 vCPUs (AMD EPYC).", "a search for a step's saddles with the learned potential PET-MAD (92 atoms): 1,706 s on 16 vCPUs (Intel Xeon).", "rev-vdW-DF2 search for a saddle and its ends in our DFT code, with the learned potential PET-MAD choosing the steps, 2 runs (92 atoms): 476 to 725 s each on 16 vCPUs (AMD EPYC).", "rev-vdW-DF2 relaxation of a slab in our DFT code (87 atoms): 36 s on 16 vCPUs (AMD EPYC).", "rev-vdW-DF2 single point on a slab in our DFT code, with a search for lower electronic states, 3 runs (87 to 92 atoms): 24 to 372 s each on 16 vCPUs (AMD EPYC).", "r²SCAN+rVV10 single point on a slab in our DFT code, with a search for lower electronic states, 2 runs (87 to 92 atoms): 109 to 155 s each on 16 vCPUs (AMD EPYC).", "optB88-vdW single point on a slab in our DFT code, with a search for lower electronic states, 2 runs (87 to 92 atoms): 45 to 66 s each on 16 vCPUs (AMD EPYC).", "RPBE single point on a slab in our DFT code, with a search for lower electronic states, 2 runs (87 to 92 atoms): 39 to 59 s each on 16 vCPUs (AMD EPYC).", "searches for saddles and their ends with a learned potential, and not DFT (92 atoms): 24 s on one shared H100.", "rev-vdW-DF2 force constants of an adsorbate by finite differences in our DFT code (92 atoms): 532 s on 16 vCPUs (AMD EPYC)."]}